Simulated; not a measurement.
{"formula": "SrY2O4", "space_group": "Pnma", "property": "core-level shift in X-ray photoemission", "of": {"line": "Sr 3d", "reference": "strontium, in space group 225"}, "method": {"name": "r²SCAN without spin–orbit coupling, with a core electron taken out of one atom in a supercell of 84 atoms, and the valence electrons relaxed (ΔSCF). Our own script subtracts the reference crystal's result", "program": "VASP 6.6.1, with our DFT code and pydefect 0.10.1 for a charged supercell's images", "known_error": "In our tests on 16 lines of oxides with a gap, 11 shifts were 0.4 to 1.5 eV above the measured ones, by 1.1 on average, and the others, which were Ti's and those of the narrow-gap Bi₂O₂Se, were up to 0.8 below them."}, "notes": ["The hole leaves the supercell charged. The screening part includes a correction of +0.49 eV for its periodic images, with the electrons' permittivity of 3.8 to 3.9 that our DFT code gives in r²SCAN.", "Counted from the valence band's top, as the known error's measurements of such crystals are too, a shift tells as much of that top as of the atom's charge. Counted from the Fermi level, as most spectra are, the line would lie higher by up to that top's real distance from the conduction band. The top is r²SCAN's, whose error differs between kinds of state, so a small shift between two crystals with unlike tops may be the functional's.", "A positive shift is a higher binding energy than the reference's. The initial-state part is from the level's depth in the ground state, and the screening part is positive where the hole is screened less well than in the reference. Satellites, vibrations and surfaces are left out.", "The level's depth is from the crystal's own cell, and the screening part from two runs of the supercell with the same settings, with the hole and without. There the hole's atom is a species of its own, and the others may have softer PAW files.", "The reference was calculated at its measured structure.", "The remaining notes are on the crystal's structure and ground state.", "The gap in r²SCAN is typically 20 to 30% too narrow, by our tests."], "structure": {"cell": {"a": 10.073, "b": 3.409, "c": 11.921}, "sites": [["Sr", "4c", 0.2472, 0.25, 0.1496], ["Y", "4c", 0.0769, 0.25, 0.3879], ["Y", "4c", 0.0771, 0.25, 0.8895], ["O", "4c", 0.075, 0.25, 0.5774], ["O", "4c", 0.2886, 0.25, 0.825], ["O", "4c", 0.3743, 0.25, 0.5199], ["O", "4c", 0.4855, 0.25, 0.2839]], "relaxed_in": "r²SCAN", "starting_structure": "a measured one from the Crystallography Open Database"}, "values": {"binding_energy_from_the_valence_band_top_eV": 131.31, "binding_energy_shift_eV": -2.89, "initial_state_part_eV": -4.49, "screening_part_eV": 1.6, "counted_from": "the valence band's top", "reference_counted_from": "the Fermi level"}, "ground_state": {"method": "r²SCAN", "program": "our DFT code", "energy_above_hull_meV_per_atom": 0, "magnetic_order": "none"}, "run_times": {"this_property": ["Our DFT code, r²SCAN DFPT permittivity and Born charges with their ground state (28 atoms, 24 k-points, 24-point k-mesh for the field's response in a reduced basis): 5.2 min on 16 vCPUs (AMD EPYC).", "pydefect, image-charge correction: 2 s on 4 vCPUs (AMD EPYC).", "Its runs, timed or not, include those on its reference."]}}